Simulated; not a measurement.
{"formula": "Na2Mn2Si2O7", "space_group": "P2_1/c", "property": "magnetic ground state among collinear orders", "method": {"name": "r²SCAN+U (U = 1.7 eV on Mn)", "program": "dft", "known_error": "On oxides and halides with a U in our tests, it told rightly whether a magnet has a net moment or is an antiferromagnet in 158 of 184, missed measured ordered moments by 0.3 μB on average, and gave an order to 10 of 11 that really have none. Its competing phases and elements may have used any of our builds. Put on one zero, their energies agreed within 0.13 meV per atom in nine of ten, but about one magnetic run in fifty ended in another state."}, "notes": ["The moments are spins alone, and a site's is that within a sphere whose radius is about 0.4 of its atom's shortest bond.", "A label such as Mn1 counts that element's sites, in the structure's order.", "In our tests on oxides of divalent Mn or Ni, the gap in r²SCAN with a U was mostly too narrow, by up to 1.8 eV."], "caution": "Some of these results are doubtful; see the notes after them.", "values": {"magnetic_order": "antiferromagnetic", "kind_of_order_is_decided_in_this_method": true, "net_moment_μB_per_formula_unit": 0.0, "site_moments_μB": {"Mn1": [4.1, -4.1], "Mn2": [4.06, -4.06], "O3": [0.03, -0.03], "O7": [0.03, -0.03]}, "list_of_orders": [{"order": "the ground state's order (spins opposed in all of the Mn1–Mn2 pairs at 3.36 Å, none of the Mn1–Mn1 pairs at 3.50 Å, none of the Mn2–Mn2 pairs at 3.95 Å and none of the Mn1–Mn2 pairs at 5.79 Å)", "energy_meV_per_magnetic_atom": -16.3}, {"order": "spins opposed in all of the Mn1–Mn2 pairs at 3.36 Å, none of the Mn1–Mn1 pairs at 3.50 Å, none of the Mn2–Mn2 pairs at 3.95 Å and all of the Mn1–Mn2 pairs at 5.79 Å", "energy_meV_per_magnetic_atom": -16.1}, {"order": "spins opposed in all of the Mn1–Mn2 pairs at 3.36 Å, none of the Mn1–Mn1 pairs at 3.50 Å, all of the Mn2–Mn2 pairs at 3.95 Å and half of the Mn1–Mn2 pairs at 5.79 Å", "energy_meV_per_magnetic_atom": -15.6}, {"order": "parallel spins", "energy_meV_per_magnetic_atom": 0}]}, "structure": {"cell": {"a": 5.719, "b": 13.318, "c": 10.458, "beta": 123.27}, "sites": [["Na", "4e", 0.0532, 0.1645, 0.381], ["Na", "4e", 0.4128, 0.2472, 0.6933], ["Mn", "4e", 0.2189, 0.0802, 0.8822], ["Mn", "4e", 0.4317, 0.0075, 0.2925], ["Si", "4e", 0.1528, 0.6188, 0.4716], ["Si", "4e", 0.2667, 0.6676, 0.9508], ["O", "4e", 0.0204, 0.0598, 0.192], ["O", "4e", 0.042, 0.1648, 0.9762], ["O", "4e", 0.0592, 0.1556, 0.682], ["O", "4e", 0.3406, 0.709, 0.4593], ["O", "4e", 0.3381, 0.6344, 0.1183], ["O", "4e", 0.3932, 0.5392, 0.5917], ["O", "4e", 0.4863, 0.6162, 0.9183]], "relaxed_in": "r²SCAN+U (U = 1.7 eV on Mn)", "starting_structure": "a measured one from the Crystallography Open Database"}, "ground_state": {"method": "r²SCAN+U", "program": "dft", "energy_above_hull_meV_per_atom": 3}, "notes_on_the_results": {"notes": ["By their coarse meshes of k-points, the list's energies can be several meV off.", "Spins are opposed in all of the Mn1–Mn2 pairs at 3.33 Å and in none of the Mn1–Mn1 pairs at 3.50 Å. The spins form alternating (010) layers, 1.1 to 4.5 Å apart.", "This is the lowest state found from 53 collinear starts. The list's distances and energies, per Mn, are from rougher runs with fewer k-points, on the structure relaxed from parallel spins. With the two compared states relaxed and with the full k-points, this state lies 17.3 meV per Mn below parallel spins. The list leaves out further states, from −14.8 up."]}}